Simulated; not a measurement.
{"formula": "C4H5LiO6", "space_group": "P2_1", "property": "infrared spectrum", "method": {"name": "r²SCAN+rVV10, from the harmonic vibrations at Γ and the Born charges, with the response to a field in r²SCAN", "program": "dft", "known_error": "In our tests of r²SCAN on 200 measured infrared and Raman lines of 41 crystals, half of the frequencies were within 1.6% and nine in ten within 7%, soft ones worst, but no intensity was compared with a measurement."}, "notes": ["By symmetry, the optical modes are 47A + 46B, seen in both Raman and infrared spectra.", "Only a few kinds of bond are examined in naming a mode's motion, so it may also stretch others.", "The lines are at their harmonic, transverse frequencies. Stability away from Γ wasn't calculated. Intensities are areas, averaged over directions and for a mole of the formula as it's written. A relative one has the largest as 100. Brackets give the direction of the field that is absorbed. Only the main shares of the kinetic energy are given.", "Harmonic stretches of bonds to H lie several per cent above the real ones.", "The remaining notes are on the crystal's structure and ground state.", "The gap in r²SCAN+rVV10 is typically 20 to 30% too narrow, by our tests."], "structure": {"cell": {"a": 5.027, "b": 8.22, "c": 7.407, "beta": 107.7}, "sites": [["Li", "2a", 0.0507, 0, 0.1601], ["H", "2a", 0.0974, 0.2969, 0.1384], ["H", "2a", 0.1414, 0.1765, 0.8701], ["H", "2a", 0.339, 0.7375, 0.6961], ["H", "2a", 0.3904, 0.3762, 0.6383], ["H", "2a", 0.4231, 0.031, 0.7412], ["C", "2a", 0.0151, 0.3651, 0.4764], ["C", "2a", 0.1737, 0.8143, 0.7177], ["C", "2a", 0.3021, 0.9704, 0.8224], ["C", "2a", 0.4992, 0.9221, 0.0161], ["O", "2a", 0.037, 0.7264, 0.8263], ["O", "2a", 0.0756, 0.065, 0.8373], ["O", "2a", 0.0852, 0.9346, 0.414], ["O", "2a", 0.2705, 0.3585, 0.9807], ["O", "2a", 0.2801, 0.3319, 0.5095], ["O", "2a", 0.4227, 0.9458, 0.1601]], "relaxed_in": "r²SCAN+rVV10", "starting_structure": "a measured one from the Crystallography Open Database"}, "values": {"infrared_active_lines": 93, "strongest_line_cm-1": 2837, "its_intensity_km_per_mol": 3056, "total_intensity_km_per_mol": 11376, "highest_polar_longitudinal_frequency_cm-1": 3463, "lines": [{"frequency_cm-1": 48, "symmetry": "A (∥ b)", "relative_intensity": 0, "raman_active": true, "kinetic_energy": "O 64%, C 30%", "motion": "shifts C₄H₅O₆ groups"}, {"frequency_cm-1": 66, "symmetry": "A (∥ b)", "relative_intensity": 0, "raman_active": true, "kinetic_energy": "O 70%, C 26%", "motion": "shifts C₄H₅O₆ groups"}, {"frequency_cm-1": 70, "symmetry": "B (⊥ b)", "relative_intensity": 0, "raman_active": true, "kinetic_energy": "O 91%", "motion": "turns C₄H₅O₆ groups"}, {"frequency_cm-1": 100, "symmetry": "B (⊥ b)", "relative_intensity": 0, "raman_active": true, "kinetic_energy": "O 78%, C 17%"}, {"frequency_cm-1": 108, "symmetry": "A (∥ b)", "relative_intensity": 0, "raman_active": true, "kinetic_energy": "O 94%", "motion": "bends C₄H₅O₆ groups"}, {"frequency_cm-1": 113, "symmetry": "B (⊥ b)", "relative_intensity": 0, "raman_active": true, "kinetic_energy": "O 83%"}, {"frequency_cm-1": 125, "symmetry": "A (∥ b)", "relative_intensity": 0, "raman_active": true, "kinetic_energy": "O 77%", "motion": "bends C₄H₅O₆ groups"}, {"frequency_cm-1": 127, "symmetry": "A (∥ b)", "relative_intensity": 0, "raman_active": true, "kinetic_energy": "O 77%, C 18%", "motion": "turns C₄H₅O₆ groups"}, {"frequency_cm-1": 134, "symmetry": "B (⊥ b)", "relative_intensity": 0, "raman_active": true, "kinetic_energy": "O 82%", "motion": "bends C₄H₅O₆ groups"}, {"frequency_cm-1": 152, "symmetry": "B (⊥ b)", "relative_intensity": 0, "raman_active": true, "kinetic_energy": "O 85%", "motion": "turns C₄H₅O₆ groups"}, {"frequency_cm-1": 160, "symmetry": "A (∥ b)", "relative_intensity": 0, "raman_active": true, "kinetic_energy": "O 79%, C 15%", "motion": "bends C₄H₅O₆ groups"}, {"frequency_cm-1": 169, "symmetry": "A (∥ b)", "relative_intensity": 0, "raman_active": true, "kinetic_energy": "O 86%", "motion": "turns C₄H₅O₆ groups"}, {"frequency_cm-1": 183, "symmetry": "B (⊥ b)", "relative_intensity": 0, "raman_active": true, "kinetic_energy": "O 63%, C 26%", "motion": "bends C₄H₅O₆ groups"}, {"frequency_cm-1": 189, "symmetry": "A (∥ b)", "relative_intensity": 0, "raman_active": true, "kinetic_energy": "O 73%, C 15%", "motion": "bends C₄H₅O₆ groups"}, {"frequency_cm-1": 194, "symmetry": "B (⊥ b)", "relative_intensity": 0, "raman_active": true, "kinetic_energy": "O 80%"}, {"frequency_cm-1": 215, "symmetry": "B (⊥ b)", "relative_intensity": 0, "raman_active": true, "kinetic_energy": "O 76%, C 16%", "motion": "bends C₄H₅O₆ groups"}, {"frequency_cm-1": 250, "symmetry": "A (∥ b)", "relative_intensity": 1, "raman_active": true, "kinetic_energy": "O 76%", "motion": "bends C₄H₅O₆ groups"}, {"frequency_cm-1": 273, "symmetry": "B (⊥ b)", "relative_intensity": 0, "raman_active": true, "kinetic_energy": "O 78%", "motion": "bends C₄H₅O₆ groups"}, {"frequency_cm-1": 275, "symmetry": "A (∥ b)", "relative_intensity": 0, "raman_active": true, "kinetic_energy": "O 81%", "motion": "bends C₄H₅O₆ groups"}, {"frequency_cm-1": 308, "symmetry": "A (∥ b)", "relative_intensity": 0, "raman_active": true, "kinetic_energy": "O 79%", "motion": "bends C₄H₅O₆ groups"}, {"frequency_cm-1": 309, "symmetry": "B (⊥ b)", "relative_intensity": 0, "raman_active": true, "kinetic_energy": "O 78%", "motion": "bends C₄H₅O₆ groups"}, {"frequency_cm-1": 320, "symmetry": "A (∥ b)", "relative_intensity": 0, "raman_active": true, "kinetic_energy": "O 84%", "motion": "bends C₄H₅O₆ groups"}, {"frequency_cm-1": 325, "symmetry": "B (⊥ b)", "relative_intensity": 0, "raman_active": true, "kinetic_energy": "O 73%", "motion": "bends C₄H₅O₆ groups"}, {"frequency_cm-1": 351, "symmetry": "A (∥ b)", "relative_intensity": 0, "raman_active": true, "kinetic_energy": "Li 70%, O 21%"}, {"frequency_cm-1": 361, "symmetry": "B (⊥ b)", "relative_intensity": 2, "raman_active": true, "kinetic_energy": "Li 64%, O 27%"}, {"frequency_cm-1": 406, "symmetry": "A (∥ b)", "relative_intensity": 0, "raman_active": true, "kinetic_energy": "O 66%, Li 17%", "motion": "bends C₄H₅O₆ groups"}, {"frequency_cm-1": 410, "symmetry": "B (⊥ b)", "relative_intensity": 4, "raman_active": true, "kinetic_energy": "O 68%, Li 17%", "motion": "bends C₄H₅O₆ groups"}, {"frequency_cm-1": 438, "symmetry": "B (⊥ b)", "relative_intensity": 5, "raman_active": true, "kinetic_energy": "Li 65%, O 28%"}, {"frequency_cm-1": 444, "symmetry": "A (∥ b)", "relative_intensity": 2, "raman_active": true, "kinetic_energy": "Li 61%, O 30%"}, {"frequency_cm-1": 468, "symmetry": "A (∥ b)", "relative_intensity": 0, "raman_active": true, "kinetic_energy": "Li 58%, O 25%"}, {"frequency_cm-1": 490, "symmetry": "B (⊥ b)", "relative_intensity": 0, "raman_active": true, "kinetic_energy": "O 53%, Li 35%", "motion": "bends C₄H₅O₆ groups"}, {"frequency_cm-1": 502, "symmetry": "A (∥ b)", "relative_intensity": 2, "raman_active": true, "kinetic_energy": "O 52%, Li 23%, C 20%", "motion": "bends C₄H₅O₆ groups"}, {"frequency_cm-1": 519, "symmetry": "B (⊥ b)", "relative_intensity": 4, "raman_active": true, "kinetic_energy": "Li 41%, O 39%, C 16%"}, {"frequency_cm-1": 557, "symmetry": "A (∥ b)", "relative_intensity": 0, "raman_active": true, "kinetic_energy": "O 64%, C 18%", "motion": "bends C₄H₅O₆ groups"}, {"frequency_cm-1": 558, "symmetry": "B (⊥ b)", "relative_intensity": 0, "raman_active": true, "kinetic_energy": "O 58%, C 21%", "motion": "bends C₄H₅O₆ groups"}, {"frequency_cm-1": 613, "symmetry": "B (⊥ b)", "relative_intensity": 3, "raman_active": true, "kinetic_energy": "C 48%, O 41%", "motion": "bends C₄H₅O₆ groups"}, {"frequency_cm-1": 613, "symmetry": "A (∥ b)", "relative_intensity": 0, "raman_active": true, "kinetic_energy": "C 49%, O 44%", "motion": "bends C₄H₅O₆ groups"}, {"frequency_cm-1": 624, "symmetry": "A (∥ b)", "relative_intensity": 0, "raman_active": true, "kinetic_energy": "C 58%, O 31%", "motion": "bends C₄H₅O₆ groups"}, {"frequency_cm-1": 625, "symmetry": "B (⊥ b)", "relative_intensity": 2, "raman_active": true, "kinetic_energy": "C 58%, O 30%", "motion": "bends C₄H₅O₆ groups"}, {"frequency_cm-1": 699, "symmetry": "B (⊥ b)", "relative_intensity": 3, "raman_active": true, "kinetic_energy": "H 77%", "motion": "bends C₄H₅O₆ groups"}, {"frequency_cm-1": 702, "symmetry": "A (∥ b)", "relative_intensity": 0, "raman_active": true, "kinetic_energy": "H 40%, C 29%, O 29%", "motion": "bends C₄H₅O₆ groups"}, {"frequency_cm-1": 707, "symmetry": "B (⊥ b)", "relative_intensity": 6, "raman_active": true, "kinetic_energy": "C 44%, O 39%, H 16%", "motion": "bends C₄H₅O₆ groups"}, {"frequency_cm-1": 720, "symmetry": "A (∥ b)", "relative_intensity": 0, "raman_active": true, "kinetic_energy": "H 56%, C 23%, O 18%", "motion": "bends C₄H₅O₆ groups"}, {"frequency_cm-1": 764, "symmetry": "A (∥ b)", "relative_intensity": 0, "raman_active": true, "kinetic_energy": "H 72%, O 15%", "motion": "bends C₄H₅O₆ groups"}, {"frequency_cm-1": 769, "symmetry": "B (⊥ b)", "relative_intensity": 1, "raman_active": true, "kinetic_energy": "H 78%", "motion": "bends C₄H₅O₆ groups"}, {"frequency_cm-1": 794, "symmetry": "A (∥ b)", "relative_intensity": 0, "raman_active": true, "kinetic_energy": "O 40%, C 30%, H 29%", "motion": "bends C₄H₅O₆ groups"}, {"frequency_cm-1": 798, "symmetry": "B (⊥ b)", "relative_intensity": 3, "raman_active": true, "kinetic_energy": "O 43%, C 30%, H 27%", "motion": "bends C₄H₅O₆ groups"}, {"frequency_cm-1": 842, "symmetry": "B (⊥ b)", "relative_intensity": 1, "raman_active": true, "kinetic_energy": "C 62%, O 23%", "motion": "bends C₄H₅O₆ groups"}, {"frequency_cm-1": 847, "symmetry": "A (∥ b)", "relative_intensity": 0, "raman_active": true, "kinetic_energy": "C 63%, O 23%", "motion": "bends C₄H₅O₆ groups"}, {"frequency_cm-1": 908, "symmetry": "A (∥ b)", "relative_intensity": 0, "raman_active": true, "kinetic_energy": "C 59%, H 21%, O 19%"}, {"frequency_cm-1": 910, "symmetry": "B (⊥ b)", "relative_intensity": 0, "raman_active": true, "kinetic_energy": "C 59%, H 22%, O 19%"}, {"frequency_cm-1": 919, "symmetry": "A (∥ b)", "relative_intensity": 0, "raman_active": true, "kinetic_energy": "O 45%, C 44%", "motion": "stretches C–C"}, {"frequency_cm-1": 921, "symmetry": "B (⊥ b)", "relative_intensity": 0, "raman_active": true, "kinetic_energy": "O 45%, C 44%", "motion": "stretches C–C"}, {"frequency_cm-1": 993, "symmetry": "A (∥ b)", "relative_intensity": 0, "raman_active": true, "kinetic_energy": "C 52%, H 28%, O 20%"}, {"frequency_cm-1": 998, "symmetry": "B (⊥ b)", "relative_intensity": 0, "raman_active": true, "kinetic_energy": "C 56%, H 24%, O 20%"}, {"frequency_cm-1": 1054, "symmetry": "A (∥ b)", "relative_intensity": 5, "raman_active": true, "kinetic_energy": "H 78%", "motion": "bends C₄H₅O₆ groups"}, {"frequency_cm-1": 1062, "symmetry": "B (⊥ b)", "relative_intensity": 3, "raman_active": true, "kinetic_energy": "H 89%", "motion": "bends C₄H₅O₆ groups"}, {"frequency_cm-1": 1083, "symmetry": "A (∥ b)", "relative_intensity": 2, "raman_active": true, "kinetic_energy": "C 45%, O 31%, H 24%", "motion": "stretches C–O"}, {"frequency_cm-1": 1088, "symmetry": "B (⊥ b)", "relative_intensity": 0, "raman_active": true, "kinetic_energy": "C 48%, O 33%, H 18%", "motion": "stretches C–O"}, {"frequency_cm-1": 1125, "symmetry": "A (∥ b)", "relative_intensity": 0, "raman_active": true, "kinetic_energy": "C 63%, O 29%", "motion": "stretches C–O"}, {"frequency_cm-1": 1127, "symmetry": "B (⊥ b)", "relative_intensity": 8, "raman_active": true, "kinetic_energy": "C 64%, O 28%", "motion": "stretches C–O"}, {"frequency_cm-1": 1227, "symmetry": "A (∥ b)", "relative_intensity": 0, "raman_active": true, "kinetic_energy": "H 80%, C 16%", "motion": "bends C₄H₅O₆ groups"}, {"frequency_cm-1": 1237, "symmetry": "B (⊥ b)", "relative_intensity": 2, "raman_active": true, "kinetic_energy": "H 77%, C 19%", "motion": "bends C₄H₅O₆ groups"}, {"frequency_cm-1": 1258, "symmetry": "B (⊥ b)", "relative_intensity": 0, "raman_active": true, "kinetic_energy": "H 78%, C 20%", "motion": "bends C₄H₅O₆ groups"}, {"frequency_cm-1": 1259, "symmetry": "A (∥ b)", "relative_intensity": 0, "raman_active": true, "kinetic_energy": "H 78%, C 20%", "motion": "bends C₄H₅O₆ groups"}, {"frequency_cm-1": 1298, "symmetry": "B (⊥ b)", "relative_intensity": 11, "raman_active": true, "kinetic_energy": "C 34%, H 34%, O 32%", "motion": "stretches C–O"}, {"frequency_cm-1": 1299, "symmetry": "A (∥ b)", "relative_intensity": 0, "raman_active": true, "kinetic_energy": "C 36%, O 32%, H 32%", "motion": "stretches C–O"}, {"frequency_cm-1": 1318, "symmetry": "A (∥ b)", "relative_intensity": 1, "raman_active": true, "kinetic_energy": "H 68%, C 27%", "motion": "bends C₄H₅O₆ groups"}, {"frequency_cm-1": 1323, "symmetry": "B (⊥ b)", "relative_intensity": 9, "raman_active": true, "kinetic_energy": "H 66%, C 26%", "motion": "bends C₄H₅O₆ groups"}, {"frequency_cm-1": 1331, "symmetry": "B (⊥ b)", "relative_intensity": 0, "raman_active": true, "kinetic_energy": "H 72%, C 27%", "motion": "bends C₄H₅O₆ groups"}, {"frequency_cm-1": 1334, "symmetry": "A (∥ b)", "relative_intensity": 0, "raman_active": true, "kinetic_energy": "H 73%, C 25%", "motion": "bends C₄H₅O₆ groups"}, {"frequency_cm-1": 1400, "symmetry": "A (∥ b)", "relative_intensity": 0, "raman_active": true, "kinetic_energy": "H 57%, C 27%, O 16%", "motion": "bends C₄H₅O₆ groups"}, {"frequency_cm-1": 1415, "symmetry": "B (⊥ b)", "relative_intensity": 11, "raman_active": true, "kinetic_energy": "H 48%, C 35%, O 18%"}, {"frequency_cm-1": 1442, "symmetry": "A (∥ b)", "relative_intensity": 0, "raman_active": true, "kinetic_energy": "C 43%, H 35%, O 22%"}, {"frequency_cm-1": 1442, "symmetry": "B (⊥ b)", "relative_intensity": 2, "raman_active": true, "kinetic_energy": "H 78%", "motion": "bends C₄H₅O₆ groups"}, {"frequency_cm-1": 1451, "symmetry": "B (⊥ b)", "relative_intensity": 13, "raman_active": true, "kinetic_energy": "H 53%, C 29%, O 18%", "motion": "bends C₄H₅O₆ groups"}, {"frequency_cm-1": 1455, "symmetry": "A (∥ b)", "relative_intensity": 0, "raman_active": true, "kinetic_energy": "H 83%", "motion": "bends C₄H₅O₆ groups"}, {"frequency_cm-1": 1483, "symmetry": "A (∥ b)", "relative_intensity": 0, "raman_active": true, "kinetic_energy": "H 48%, C 40%", "motion": "bends C₄H₅O₆ groups"}, {"frequency_cm-1": 1489, "symmetry": "B (⊥ b)", "relative_intensity": 1, "raman_active": true, "kinetic_energy": "H 44%, C 42%"}, {"frequency_cm-1": 1591, "symmetry": "A (∥ b)", "relative_intensity": 6, "raman_active": true, "kinetic_energy": "C 70%, O 26%", "motion": "stretches C–O antisymmetrically"}, {"frequency_cm-1": 1602, "symmetry": "B (⊥ b)", "relative_intensity": 23, "raman_active": true, "kinetic_energy": "C 69%, O 27%", "motion": "stretches C–O antisymmetrically"}, {"frequency_cm-1": 1717, "symmetry": "A (∥ b)", "relative_intensity": 2, "raman_active": true, "kinetic_energy": "C 64%, O 33%", "motion": "stretches C–O"}, {"frequency_cm-1": 1729, "symmetry": "B (⊥ b)", "relative_intensity": 18, "raman_active": true, "kinetic_energy": "C 64%, O 33%", "motion": "stretches C–O"}, {"frequency_cm-1": 2837, "symmetry": "B (⊥ b)", "relative_intensity": 100, "raman_active": true, "kinetic_energy": "H 92%", "motion": "stretches O–H"}, {"frequency_cm-1": 2840, "symmetry": "A (∥ b)", "relative_intensity": 3, "raman_active": true, "kinetic_energy": "H 93%", "motion": "stretches O–H"}, {"frequency_cm-1": 3026, "symmetry": "A (∥ b)", "relative_intensity": 0, "raman_active": true, "kinetic_energy": "H 92%", "motion": "stretches C–H"}, {"frequency_cm-1": 3027, "symmetry": "B (⊥ b)", "relative_intensity": 0, "raman_active": true, "kinetic_energy": "H 92%", "motion": "stretches C–H"}, {"frequency_cm-1": 3068, "symmetry": "B (⊥ b)", "relative_intensity": 0, "raman_active": true, "kinetic_energy": "H 92%", "motion": "stretches C–H"}, {"frequency_cm-1": 3068, "symmetry": "A (∥ b)", "relative_intensity": 0, "raman_active": true, "kinetic_energy": "H 92%", "motion": "stretches C–H"}, {"frequency_cm-1": 3360, "symmetry": "A (∥ b)", "relative_intensity": 0, "raman_active": true, "kinetic_energy": "H 94%", "motion": "stretches O–H"}, {"frequency_cm-1": 3362, "symmetry": "B (⊥ b)", "relative_intensity": 37, "raman_active": true, "kinetic_energy": "H 94%", "motion": "stretches O–H"}, {"frequency_cm-1": 3421, "symmetry": "A (∥ b)", "relative_intensity": 47, "raman_active": true, "kinetic_energy": "H 94%", "motion": "stretches O–H"}, {"frequency_cm-1": 3454, "symmetry": "B (⊥ b)", "relative_intensity": 11, "raman_active": true, "kinetic_energy": "H 94%", "motion": "stretches O–H"}]}, "ground_state": {"method": "r²SCAN+rVV10", "program": "dft", "energy_above_hull_meV_per_atom": 132, "magnetic_order": "none"}, "notes_on_the_results": {"notes": ["The Born charges, as means over directions and each element's atoms, are 1.12 for Li, 0.44 for H, 0.97 for C and −1.20 for O. A line's dipole needn't follow from the mean Born charges, since their principal values run from −0.06 to 1.81 for H, from −0.12 to 2.64 for C and from −2.53 to −0.38 for O."]}, "run_times": {"this_property": ["r²SCAN+rVV10 finite-difference Γ-point phonons with their ground state (32 atoms, 36 k-points): 5.3 min on 16 vCPUs (AMD EPYC).", "r²SCAN DFPT permittivity and Born charges with their ground state (32 atoms, 36 k-points, further k-points of its own for the field's response): 17 s on 16 vCPUs (AMD EPYC).", "Together these used 90 vCPU-minutes."]}}